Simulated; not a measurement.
{"layers_of": "CuCp", "formula": "CuC5H5", "series": "Only the coverage changes.", "abbreviations": {"Cp": "cyclopentadienyl, C5H5"}, "face": "θ-CuAl₂(001)", "about": "Part of a network of reactions for the thermal atomic layer deposition of CuAl2 on itself. The slab was cut from the crystal at rev-vdW-DF2's lattice (a = 6.044, c = 4.870 Å), and is 7.1 Å thick, with its lowest 55% of atoms held and Al outermost. In rev-vdW-DF2 it had the lowest surface energy of 29 endings of 9 low-index faces that aren't polar, each in its smallest cell, at chemical potentials midway between those of the film's equilibria with its two neighbouring solids. In rev-vdW-DF2's tests of this slab with Cl, CO and an adatom, a finer k-mesh than the energies' moved an energy of adsorption by up to 0.07 eV (5.8%), a wider cell (where the site was the same) by 0.02 eV (1.8%), and more held layers by 0.10 eV (8.0%), where the percentages are of those energies' mean size. The film is taken to be this form of the crystal, though it may grow in another, or be amorphous.", "method": "Plane-wave PAW DFT in our DFT code. rev-vdW-DF2 made the structures and vibrations, from starts that learned potentials proposed, and r²SCAN+rVV10, optB88-vdW and RPBE are single points on those structures. optB88-vdW is close kin to rev-vdW-DF2, so their agreement shows little. RPBE has no dispersion, so it binds large fragments too weakly, to the slab and to each other. A star marks what is adsorbed. Energies are electronic, with no zero-point energy unless they say so. PET-MAD ran with D3 dispersion. The slab is Al64Cu24, with its lowest 48 atoms held, in a cell of 1.46 nm² by 27.5 Å, with a dipole correction. Its k-mesh is 3×3 for structures and 3×3 for energies, which are extrapolated from a Gaussian smearing of 0.2 eV. Each energy had a search for lower electronic states. rev-vdW-DF2's also tested for a magnet, and the other methods have spin only where it found one. Each layer is the lowest that was found with every copy whole and touching the slab, and with no atom of the slab over about 1.8 Å from its site. It has to repeat with the cell, so an order that doesn't fit is missed. Copies may not come within bonding distance, of about 1.25 single bonds, except by metal, Si or B atoms, or as bare P. Nothing here tests a layer against breaking up, or against a compound of the film. The cell holds only a few copies, and some counts can't pack evenly in it. So where the binding jumps, and by how much, depends on the cell as well as on the ligand. ", "known_errors": ["Against 9 binding energies of H, O and small molecules on Ru, Rh and Ir, derived from measurements, the mean absolute error was 0.33 eV (29% of the mean size) in rev-vdW-DF2, 0.49 (43%) in r²SCAN+rVV10, 0.33 (29%) in optB88-vdW and 0.29 (25%) in RPBE. In rev-vdW-DF2, all of them were too strong. RPBE's error is mostly that of NH₃ and two alkanes, which it binds too weakly or not at all. In rev-vdW-DF2, 7 differences between them of over 0.2 eV (0.61 on average) were 25% off, and 100% had the right sign. So rev-vdW-DF2 missed our pass mark (0.2 eV and 25%, with differences under 50% off and 85% right in sign). Trends between faces are barely tested. No measured case had a halogen, a precursor or a large ligand, or was on Mo or a compound.", "Against the 7 densest layers seen in vacuum on Ru and Rh, the mean absolute error was 0.10 of a layer (17% of the mean size) in rev-vdW-DF2, 0.14 (23%) in r²SCAN+rVV10, 0.10 (17%) in optB88-vdW and 0.08 (14%) in RPBE. Ours end where one more molecule binds by under 30 kT, partly at assumed temperatures, and Cl's and Br's were 56% and 31% too dense in rev-vdW-DF2, though slow sticking may limit the measured ones. Against 2 measured falls of binding with coverage on Ru, the mean absolute error was 0.18 eV (41% of the mean size) in rev-vdW-DF2, 0.15 (34%) in r²SCAN+rVV10, 0.18 (40%) in optB88-vdW and 0.07 (16%) in RPBE. So rev-vdW-DF2 met our pass mark (20% in the layers, and 0.2 eV and 50% in the falls). No measured case was of a large ligand, or on Mo or a compound.", "For 42 random fragments and faces, a search twice as long from another seed differed by 0.010 eV a copy on average over 216 counts (4% of their mean change with coverage), and 0.24 at worst, where no atom of the slab had moved by over 0.8 Å. Where one had, it was 0.037 eV a copy on average over 69 counts (11% of their mean change with coverage), and 0.23 at worst.", "In 54 random cases with no spin in the narrower cells, VASP's r²SCAN+rVV10 gave the changes in a copy's mean energy with coverage within 0.011 eV of this program's on average (2.4% of their mean size), and 0.05 eV at worst."], "search": "At each count the learned potential PET-MAD began 64 to 96 relaxations, of ordered and random arrangements and of changes to the lowest. Another learned potential also ranked the lowest, with short anneals. DFT relaxed up to 4 of each count, and a lower one may exist.", "reaction": "Cu(solid) + 5 CH4(g) → Cu(Cp)* + 7.5 H2(g)", "how_to_read": "A further copy's energy is the mean for those added since the row before. Structures have z from the clean slab's highest atom, and leave out H. Distances between copies leave out H.", "clean_face_in_rev-vdW-DF2": {"sides_Å": [[12.09, 0.0], [0.0, 12.09]], "repeats_of_its_smallest_cell": 4, "work_function_eV": 4.06, "highest_atoms_Å": "Al 0.95 2.08 -2.29; Al 0.95 8.12 -2.29; Al 6.99 2.08 -2.29; Al 6.99 8.12 -2.29; Al 2.08 5.10 -2.29; Al 2.08 11.14 -2.29; Al 8.12 5.10 -2.29; Al 8.12 11.14 -2.29; Al 3.97 0.94 -2.29; Al 3.97 6.99 -2.29; Al 10.01 0.95 -2.29; Al 10.01 6.99 -2.29; Al 5.10 3.97 -2.29; Al 5.10 10.01 -2.29; Al 11.14 3.97 -2.29; Al 11.14 10.01 -2.29; Cu 3.02 3.02 -0.98; Cu 3.02 9.07 -0.98; Cu 9.07 3.02 -0.98; Cu 9.07 9.07 -0.98; Cu 0.00 0.00 -0.98; Cu 0.00 6.04 -0.98; Cu 6.05 0.00 -0.98; Cu 6.04 6.05 -0.98; Al 3.95 5.12 0.00; Al 3.95 11.16 0.00; Al 9.99 5.12 0.00; Al 9.99 11.16 0.00; Al 5.12 2.09 0.00; Al 5.12 8.14 0.00; Al 11.16 2.09 0.00; Al 11.16 8.14 0.00; Al 0.93 3.95 0.00; Al 0.92 9.99 0.00; Al 6.97 3.95 0.00; Al 6.97 9.99 0.00; Al 2.10 0.93 0.00; Al 2.10 6.97 0.00; Al 8.14 0.93 0.00; Al 8.14 6.97 0.00"}, "layers": [{"copies": 1, "per_nm²": 0.7, "each_further_copy_eV": {"rev-vdW-DF2": 5.38, "r²SCAN+rVV10": 6.17, "optB88-vdW": 5.32, "RPBE": 6.49, "range": "1.17 eV, 20% of their mean size (0.85 eV without RPBE)", "signs": "agree"}, "in_rev-vdW-DF2": {"copies_by_their_bonds": {"C to 1 Al; Cu to 4 Al and 1 Cu": 1}, "bonds_to_the_slab_Å": {"Cu–Al": "2.49 to 2.63", "Cu–Cu": "2.36", "C–Al": "2.26"}, "mean_bader_charge_e": -1.1, "work_function_eV": 3.98, "largest_move_of_a_slab_atom_Å": 0.55, "structure_Å": "Cu 9.24 9.02 1.31; C 7.92 9.35 3.00; C 9.22 9.78 3.38; C 9.23 11.22 3.39; C 7.97 11.67 3.02; C 7.14 10.54 2.69"}}, {"copies": 2, "per_nm²": 1.4, "each_further_copy_eV": {"rev-vdW-DF2": 5.36, "r²SCAN+rVV10": 6.13, "optB88-vdW": 5.29, "RPBE": 6.59, "range": "1.30 eV, 22% of their mean size (0.84 eV without RPBE)", "signs": "agree"}, "mean_of_all_copies_eV": {"rev-vdW-DF2": 5.37, "r²SCAN+rVV10": 6.15, "optB88-vdW": 5.3, "RPBE": 6.54}, "in_rev-vdW-DF2": {"copies_by_their_bonds": {"C to 1 Al; Cu to 4 Al and 1 Cu": 2}, "bonds_to_the_slab_Å": {"Cu–Al": "2.48 to 2.65", "Cu–Cu": "2.35 to 2.36", "C–Al": "2.28"}, "to_the_nearest_other_copy_Å": "3.98", "mean_bader_charge_e": -1.08, "work_function_eV": 3.98, "largest_move_of_a_slab_atom_Å": 0.52, "structure_Å": "Cu 9.20 9.03 1.30; C 7.87 9.36 2.98; C 9.16 9.79 3.39; C 9.17 11.22 3.39; C 7.92 11.68 3.01; C 7.09 10.55 2.67; Cu 3.16 9.23 1.29; C 2.90 7.88 2.97; C 2.50 9.18 3.38; C 1.06 9.20 3.42; C 0.59 7.95 3.06; C 1.69 7.11 2.71"}}, {"copies": 3, "per_nm²": 2.1, "each_further_copy_eV": {"rev-vdW-DF2": 5.28, "r²SCAN+rVV10": 6.06, "optB88-vdW": 5.2, "RPBE": 6.57, "range": "1.37 eV, 24% of their mean size (0.86 eV without RPBE)", "signs": "agree"}, "mean_of_all_copies_eV": {"rev-vdW-DF2": 5.34, "r²SCAN+rVV10": 6.12, "optB88-vdW": 5.27, "RPBE": 6.55}, "in_rev-vdW-DF2": {"copies_by_their_bonds": {"C to 1 Al; Cu to 4 Al and 1 Cu": 3}, "bonds_to_the_slab_Å": {"Cu–Al": "2.51 to 2.68", "Cu–Cu": "2.36", "C–Al": "2.26 to 2.28"}, "to_the_nearest_other_copy_Å": "4.02 to 4.07", "mean_bader_charge_e": -1.06, "work_function_eV": 3.99, "largest_move_of_a_slab_atom_Å": 0.5, "structure_Å": "Cu 9.32 2.88 1.28; C 7.93 3.11 2.94; C 9.21 3.52 3.38; C 9.22 4.96 3.44; C 7.97 5.42 3.06; C 7.15 4.31 2.67; Cu 3.28 2.98 1.30; C 1.10 4.42 2.65; C 1.92 3.24 2.96; C 3.19 3.70 3.38; C 3.16 5.14 3.41; C 1.90 5.56 3.01; Cu 9.02 8.94 1.30; C 9.34 10.30 2.96; C 9.75 9.01 3.39; C 11.19 8.99 3.42; C 11.66 10.24 3.02; C 10.54 11.07 2.66"}}, {"copies": 4, "per_nm²": 2.7, "each_further_copy_eV": {"rev-vdW-DF2": 5.28, "r²SCAN+rVV10": 6.05, "optB88-vdW": 5.16, "RPBE": 6.67, "range": "1.51 eV, 26% of their mean size (0.89 eV without RPBE)", "signs": "agree"}, "mean_of_all_copies_eV": {"rev-vdW-DF2": 5.33, "r²SCAN+rVV10": 6.11, "optB88-vdW": 5.24, "RPBE": 6.58}, "in_rev-vdW-DF2": {"copies_by_their_bonds": {"C to 1 Al; Cu to 4 Al and 1 Cu": 4}, "bonds_to_the_slab_Å": {"Cu–Al": "2.51 to 2.69", "Cu–Cu": "2.36 to 2.37", "C–Al": "2.26 to 2.28"}, "to_the_nearest_other_copy_Å": "3.81 to 3.82", "mean_bader_charge_e": -1.04, "work_function_eV": 4.02, "largest_move_of_a_slab_atom_Å": 0.6, "structure_Å": "Cu 3.24 9.00 1.31; C 1.37 8.33 3.51; C 2.65 9.00 3.39; C 2.40 10.31 2.92; C 0.98 10.44 2.66; C 0.38 9.21 3.11; Cu 3.25 2.96 1.32; C 1.40 2.29 3.50; C 2.66 2.97 3.39; C 2.40 4.28 2.92; C 0.97 4.39 2.67; C 0.39 3.15 3.11; Cu 5.98 12.39 1.31; C 6.30 11.02 2.97; C 6.71 12.32 3.40; C 8.14 12.34 3.44; C 8.62 11.10 3.05; C 7.51 10.26 2.68; Cu 6.00 6.35 1.31; C 6.31 5.05 2.99; C 6.82 6.31 3.41; C 8.25 6.23 3.43; C 8.63 4.96 3.03; C 7.46 4.20 2.67"}}, {"copies": 5, "per_nm²": 3.4, "each_further_copy_eV": {"rev-vdW-DF2": 5.98, "r²SCAN+rVV10": 6.45, "optB88-vdW": 5.87, "RPBE": 7.68, "range": "1.81 eV, 28% of their mean size (0.58 eV without RPBE)", "signs": "agree"}, "mean_of_all_copies_eV": {"rev-vdW-DF2": 5.46, "r²SCAN+rVV10": 6.18, "optB88-vdW": 5.37, "RPBE": 6.8}, "in_rev-vdW-DF2": {"copies_by_their_bonds": {"Cu to 3 Al": 2, "C to 1 Al; Cu to 4 Al and 1 Cu": 2, "Cu to 4 Al and 1 Cu": 1}, "bonds_to_the_slab_Å": {"Cu–Al": "2.44 to 2.86", "Cu–Cu": "2.37 to 2.44", "C–Al": "2.24 to 2.26"}, "to_the_nearest_other_copy_Å": "2.55 to 3.35", "contacts_of_bonding_length_between_copies": {"Cu–Cu": 1}, "mean_bader_charge_e": -0.94, "work_function_eV": 4.11, "largest_move_of_a_slab_atom_Å": 0.45, "structure_Å": "Cu 2.60 11.48 1.95; C 3.53 11.98 4.07; C 2.45 12.83 3.72; C 1.29 12.01 3.56; C 1.67 10.66 3.81; C 3.06 10.65 4.13; Cu 6.06 5.92 1.34; C 5.41 6.16 3.49; C 3.99 6.12 3.61; C 3.45 7.28 3.08; C 4.52 8.09 2.56; C 5.76 7.40 2.88; Cu 9.00 3.10 1.38; C 7.38 3.07 3.42; C 6.02 2.81 3.14; C 5.91 1.55 2.55; C 7.22 0.97 2.44; C 8.15 1.94 3.01; Cu 9.01 9.15 1.38; C 9.39 10.56 3.29; C 8.43 9.55 3.58; C 9.07 8.29 3.42; C 10.42 8.53 3.02; C 10.61 9.93 2.94; Cu -0.66 3.62 1.94; C 0.24 5.24 3.15; C 0.95 4.04 3.43; C 0.07 3.14 4.10; C -1.18 3.78 4.23; C -1.09 5.08 3.64"}}, {"copies": 6, "per_nm²": 4.1, "each_further_copy_eV": {"rev-vdW-DF2": 6.2, "r²SCAN+rVV10": 6.71, "optB88-vdW": 6.06, "RPBE": 7.93, "range": "1.87 eV, 28% of their mean size (0.65 eV without RPBE)", "signs": "agree"}, "mean_of_all_copies_eV": {"rev-vdW-DF2": 5.58, "r²SCAN+rVV10": 6.27, "optB88-vdW": 5.48, "RPBE": 6.99}, "in_rev-vdW-DF2": {"copies_by_their_bonds": {"Cu to 3 Al": 4, "C to 1 Al; Cu to 4 Al and 1 Cu": 2}, "bonds_to_the_slab_Å": {"Cu–Al": "2.40 to 2.62", "Cu–Cu": "2.42 to 2.43", "C–Al": "2.33 to 2.38"}, "to_the_nearest_other_copy_Å": "2.48 to 3.03", "contacts_of_bonding_length_between_copies": {"Cu–Cu": 2}, "mean_bader_charge_e": -0.96, "work_function_eV": 4.1, "largest_move_of_a_slab_atom_Å": 0.42, "structure_Å": "Cu 0.41 8.33 1.83; C -0.10 8.81 4.02; C 1.22 8.27 3.95; C 2.00 9.10 3.11; C 1.15 10.17 2.65; C -0.14 9.98 3.24; Cu 6.06 5.93 1.34; C 4.24 5.91 4.42; C 5.58 5.46 4.32; C 5.73 4.77 3.10; C 4.42 4.78 2.43; C 3.53 5.50 3.30; Cu -0.01 5.93 1.34; C -0.42 5.41 4.35; C -1.74 5.90 4.46; C -2.46 5.53 3.32; C -1.58 4.80 2.44; C -0.28 4.75 3.12; Cu 9.50 0.78 1.97; C 8.87 0.07 4.19; C 7.98 1.06 3.68; C 8.75 2.24 3.42; C 10.11 1.96 3.76; C 10.17 0.62 4.23; Cu 3.46 0.78 1.99; C 1.98 1.00 3.72; C 2.90 0.02 4.19; C 4.18 0.61 4.23; C 4.08 1.95 3.79; C 2.71 2.20 3.48; Cu 6.47 8.33 1.84; C 7.16 10.19 2.64; C 5.88 9.96 3.25; C 5.98 8.79 4.04; C 7.31 8.30 3.94; C 8.05 9.16 3.09"}}, {"copies": 7, "per_nm²": 4.8, "each_further_copy_eV": {"rev-vdW-DF2": 7.38, "r²SCAN+rVV10": 8.61, "optB88-vdW": 7.06, "RPBE": 9.08, "range": "2.02 eV, 25% of their mean size (1.55 eV without RPBE)", "signs": "agree"}, "mean_of_all_copies_eV": {"rev-vdW-DF2": 5.84, "r²SCAN+rVV10": 6.6, "optB88-vdW": 5.71, "RPBE": 7.29}, "in_rev-vdW-DF2": {"copies_by_their_bonds": {"Cu to 3 Al": 3, "C to 1 Al; Cu to 4 Al and 1 Cu": 2, "C to 1 Al; Cu to 3 Al": 1, "Cu to 1 Al": 1}, "bonds_to_the_slab_Å": {"Cu–Al": "2.39 to 2.77", "Cu–Cu": "2.40 to 2.53", "C–Al": "2.12 to 2.23"}, "to_the_nearest_other_copy_Å": "2.43 to 3.14", "contacts_of_bonding_length_between_copies": {"Cu–Cu": 6}, "mean_bader_charge_e": -0.86, "work_function_eV": 4.8, "largest_move_of_a_slab_atom_Å": 0.75, "structure_Å": "Cu 8.38 11.49 1.85; C 8.57 10.82 4.09; C 8.66 12.23 4.04; C 7.48 12.73 3.41; C 6.63 11.62 3.13; C 7.32 10.44 3.54; Cu 2.30 11.47 1.97; C 2.51 11.70 5.01; C 1.13 11.74 5.33; C 0.45 10.87 4.49; C 1.39 10.24 3.62; C 2.70 10.77 3.96; Cu 5.35 3.53 2.02; C 4.85 1.90 4.56; C 4.23 2.91 5.31; C 3.39 3.65 4.47; C 3.49 3.13 3.15; C 4.40 2.01 3.21; Cu 8.70 5.96 1.89; C 10.78 8.19 2.40; C 9.43 7.83 2.85; C 9.52 6.77 3.77; C 10.92 6.44 3.91; C 11.66 7.29 3.13; Cu 7.41 4.39 3.23; C 8.21 5.46 6.57; C 7.15 4.87 5.89; C 7.68 3.75 5.13; C 9.10 3.69 5.43; C 9.40 4.72 6.30; Cu 12.08 0.04 1.34; C 12.40 3.45 3.07; C 12.61 2.08 3.31; C 11.46 1.36 2.89; C 10.51 2.33 2.37; C 11.11 3.60 2.53; Cu 6.13 5.95 1.54; C 4.66 6.39 3.63; C 3.33 6.73 3.27; C 3.35 7.91 2.55; C 4.72 8.34 2.37; C 5.54 7.36 3.09"}}, {"copies": 8, "per_nm²": 5.5, "each_further_copy_eV": {"rev-vdW-DF2": 7.78, "r²SCAN+rVV10": 8.43, "optB88-vdW": 7.7, "RPBE": 9.91, "range": "2.21 eV, 26% of their mean size (0.73 eV without RPBE)", "signs": "agree"}, "mean_of_all_copies_eV": {"rev-vdW-DF2": 6.08, "r²SCAN+rVV10": 6.83, "optB88-vdW": 5.96, "RPBE": 7.62}, "in_rev-vdW-DF2": {"copies_by_their_bonds": {"Cu to 3 Al": 4, "C to 1 Al; Cu to 4 Al and 1 Cu": 2, "Cu to 1 Al": 1, "C to 1 Al; Cu to 3 Al": 1}, "bonds_to_the_slab_Å": {"Cu–Al": "2.38 to 2.84", "Cu–Cu": "2.40 to 2.50", "C–Al": "2.12 to 2.20"}, "to_the_nearest_other_copy_Å": "2.19 to 3.17", "contacts_of_bonding_length_between_copies": {"Cu–Cu": 5, "C–Cu": 1}, "mean_bader_charge_e": -0.78, "work_function_eV": 4.91, "largest_move_of_a_slab_atom_Å": 0.57, "structure_Å": "Cu 9.12 3.15 1.32; C 9.77 4.26 3.00; C 10.63 3.42 3.72; C 11.98 3.83 3.50; C 11.95 4.93 2.62; C 10.60 5.23 2.28; Cu 3.05 9.01 1.46; C 3.61 10.64 2.87; C 4.30 9.51 3.33; C 5.68 9.65 3.00; C 5.84 10.85 2.32; C 4.56 11.49 2.17; Cu 6.86 2.31 2.05; C 7.03 1.21 5.49; C 7.61 2.47 5.22; C 6.84 3.11 4.22; C 5.78 2.21 3.84; C 5.93 1.03 4.65; Cu 12.76 8.49 2.07; C 13.11 7.72 5.58; C 13.46 9.00 5.11; C 12.56 9.36 4.07; C 11.65 8.25 3.89; C 12.01 7.25 4.84; Cu 7.97 6.90 2.88; C 7.07 8.03 5.50; C 8.22 7.39 4.87; C 8.26 6.04 5.40; C 7.16 5.86 6.23; C 6.44 7.10 6.30; Cu 0.59 2.36 2.03; C 2.58 2.20 4.92; C 2.52 1.67 3.64; C 1.28 0.94 3.49; C 0.63 0.99 4.79; C 1.41 1.77 5.63; Cu 9.12 12.99 2.12; C 9.53 11.90 3.97; C 8.58 10.84 3.84; C 8.96 10.03 2.79; C 10.16 10.57 2.18; C 10.52 11.72 2.98; Cu 3.46 6.58 1.95; C 3.79 6.38 4.29; C 2.76 5.51 3.89; C 3.28 4.63 2.90; C 4.66 4.98 2.70; C 4.96 6.07 3.55"}}], "denser_layers": "With 9 copies PET-MAD's relaxations left no such layer: a copy rose out of contact with the slab (15 starts); two copies came within bonding distance (14 starts); a copy broke up (3 starts). DFT didn't try that count. So the last row is where the search ended, and a real layer may saturate before or after it.", "whether_the_methods_agree_on_further_copies": {"margin_eV": 0.05, "on_each_member's_sign": {"agree": 8, "disagree": 0}, "on_each_pair's_order": {"agree": 21, "disagree": 4, "too_close_to_tell": 3}}, "run_times": ["a search for a fragment's layers with the learned potential PET-MAD (220 atoms): 9,473 s on 16 vCPUs (AMD EPYC).", "anneals by molecular dynamics, and relaxations with a learned potential, and not DFT, 8 runs (99 to 176 atoms): 101 to 148 s each on one shared H100.", "relaxations with a learned potential, and not DFT, 8 runs (99 to 176 atoms): 2 to 5 s each on one shared H100.", "rev-vdW-DF2 relaxation of a slab in our DFT code, 6 runs (88 to 99 atoms): 45 to 746 s each on 16 vCPUs (AMD EPYC, Intel Xeon).", "rev-vdW-DF2 single point on a slab in our DFT code, with a search for lower electronic states, 10 runs (88 to 176 atoms): 40 to 855 s each on 16 vCPUs (AMD EPYC, Intel Xeon).", "r²SCAN+rVV10 single point on a slab in our DFT code, with a search for lower electronic states, 9 runs (88 to 176 atoms): 124 to 751 s each on 16 vCPUs (AMD EPYC, Intel Xeon).", "optB88-vdW single point on a slab in our DFT code, with a search for lower electronic states, 9 runs (88 to 176 atoms): 43 to 261 s each on 16 vCPUs (AMD EPYC, Intel Xeon).", "RPBE single point on a slab in our DFT code, with a search for lower electronic states, 9 runs (88 to 176 atoms): 32 to 178 s each on 16 vCPUs (AMD EPYC, Intel Xeon).", "rev-vdW-DF2 relaxation of a slab in our DFT code, 28 runs (110 to 176 atoms): 304 to 1,111 s each on 32 vCPUs (AMD EPYC, Intel Xeon)."]}